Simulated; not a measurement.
{"formula": "Y3ScO6", "space_group": "Ia-3", "property": "point defect", "of": {"defect": "F on O's site"}, "method": {"name": "HSE06 supercell at one k-point, with the atoms held where r²SCAN left them after a search in PBEsol, and corrected for its size", "program": "VASP 6.6.1, with our DFT code for the band gap and the permittivities, and pydefect 0.10.1 for the correction", "known_error": "Twenty donors' levels were 0.13 eV from measured ones on average, but the eight deeper than 0.1 eV were 0.3 off and the worst 1.2."}, "notes": ["Charges from +1 to −1 were calculated, in a supercell of 80 atoms whose images lie 10.4 Å apart. There, at one mean-value k-point, away from Γ, VASP relaxed eleven defect structures with PBEsol, and then, with r²SCAN, the best at each charge that the defect held. A relaxation stops, often at its first step in the second functional, once it is predicted to gain under 4 meV more in the first or 8 meV in the second, and that gain is counted. One that runs out of steps may have up to 50 meV left. The size correction (after Kumagai and Oba) uses a static permittivity of 14.5.", "Only the nearest neighbours are listed, so longer bonds may be left out.", "The remaining notes are on the crystal's structure and ground state.", "The gap in r²SCAN is typically 20 to 30% too narrow, by our tests."], "caution": "Some of these results are doubtful; see the notes after them.", "structure": {"cell": {"a": 10.421}, "sites": [["Y", "24d", 0.2856, 0, 0.25], ["Sc", "8a", 0, 0, 0], ["O", "48e", 0.0921, 0.1357, 0.6277]], "relaxed_in": "r²SCAN", "starting_structure": "an ordered model of a disordered alloy, made by putting other elements into a structure from the Materials Project or the Crystallography Open Database and relaxing it with the learned potential PET-OMat"}, "values": {"host_band_gap_eV": 5.37, "stable_charges": null, "transition_levels": [{"charges": "+1/-1", "above_valence_band_eV": null, "below_conduction_band_eV": null}]}, "ground_state": {"method": "r²SCAN", "program": "our DFT code", "energy_above_hull_meV_per_atom": 29, "magnetic_order": "none"}, "notes_on_the_results": {"notes": ["VASP then ran HSE06 on two of the defect's structures and on the perfect cell, with the atoms held. Those are the states that were stable in r²SCAN or might become so, and the hybrid hasn't tested any other charge. The valence-band top is the perfect cell's highest level, moved by r²SCAN's step from its k-point to the true top, and the gap of 5.4 eV is HSE06's by our DFT code.", "As the Fermi level rises through the gap, the defect's charge seems to go from +1 to −1. (+1/−1) isn't settled: at a charge of 0, the search for a trapped electron found only one that has at most a quarter of its orbital on any one atom, and whose depth this method can't give. Such a carrier can still be a small polaron that one atom shares with its neighbours. By r²SCAN or r²SCAN+rVV10, with the self-interaction taken out, most that we examined had over two thirds of their orbital on seven atoms. Whatever that state's energy, the charges +1 and −1 cross 4.97 eV above the valence-band top and 0.39 eV below the conduction-band bottom, so the donor level is at least that deep. The charge of −1 may not be stable at all, since the state at a charge of 0 may lie lower.", "Counting from the valence-band top, the study from r²SCAN's energies, in the same gap, has (+1/−1) unsettled at 4.89 eV. Not all of that study's levels are settled.", "At a charge of +1, it has 3 Y at 2.32 to 2.41 Å, 1 Sc at 2.37 Å and 2 O at 2.77 to 2.81 Å, where O had 1 Sc at 2.17 Å, 3 Y at 2.25 to 2.29 Å and 2 O at 2.81 Å. At a charge of −1, it has 3 Y at 2.30 to 2.59 Å, 1 Sc at 2.33 Å and 1 O at 2.71 Å, where O had 1 Sc at 2.17 Å, 3 Y at 2.25 to 2.29 Å and 1 O at 2.81 Å.", "HSE06 often makes so wide a gap too narrow, by a few tenths of an eV or, in the widest, by over 2 eV, so levels may lie further from one edge or both than is given, and one just inside the true gap may be missed.", "The remaining notes are on the crystal's structure and ground state.", "The crystal lies 29 meV per atom above another structure of this formula, one built by analogy with a form of Ho₃ScO₆, in space group R-3."]}, "run_times": {"this_property": ["Our DFT code, r²SCAN single point (40 atoms, 3×3×3 k-mesh): 14 s on 4 vCPUs (Intel Xeon).", "Our DFT code, HSE06 single point with band energies (40 atoms, 2×2×2 k-mesh, bands at 1 k-point): 62 s on 16 vCPUs (AMD EPYC).", "Our DFT code, r²SCAN single point with band energies (40 atoms, 32 k-points, bands at 4 k-points): 19 s on 4 vCPUs (Intel Xeon).", "Our DFT code, r²SCAN DFPT Γ-point phonons, permittivity and Born charges with their ground state (40 atoms, 3×3×3 k-mesh, further k-points of its own for the field's response): 97 s on 16 vCPUs (AMD EPYC).", "pydefect, finite-size charge corrections, 19 runs: 2 to 4 s each on 4 vCPUs, summing to 55 s.", "Its runs, timed or not, include those on the perfect crystal, and the semilocal search for the defect's structures."]}}